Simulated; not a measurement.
{"formula": "Y3MnAu5", "space_group": "R-3", "property": "Raman spectrum", "method": {"name": "harmonic modes at Γ, from force constants by displacements in r²SCAN", "program": "The DFT code, with our own scripts for the modes and their symmetries", "known_error": "In our tests on 8 metals, half of 23 measured Raman lines were met within 2.1%, but three were 13 to 15% off."}, "notes": ["The lines' areas aren't calculated.", "Scattering by magnons is left out.", "The k-points can move a metal's low modes far: in our tests a denser mesh raised one by half in one metal, and made a large imaginary one real in another.", "The values leave out spin–orbit coupling.", "The remaining notes are on the crystal's structure and ground state.", "r²SCAN can give a metal moments that are too large, or that the real one lacks, and can choose the wrong order."], "caution": "Some of these results are doubtful; see the notes after them.", "structure": {"cell": {"a": 8.513, "c": 18.156}, "sites": [["Y", "18f", 0.0104, 0.289, 0.0987], ["Mn", "6c", 0, 0, 0.3462], ["Au", "3a", 0, 0, 0], ["Au", "3b", 0, 0, 0.5], ["Au", "6c", 0, 0, 0.1992], ["Au", "18f", 0.004, 0.3863, 0.9367]], "relaxed_in": "r²SCAN", "starting_structure": "a measured one from the Crystallography Open Database"}, "values": {"lines_allowed_by_symmetry": 16, "strongest_line_cm-1": null, "strongest_line_percent_of_area": null, "strongest_line_efficiency_1e-9_per_cm_per_sr": null, "total_efficiency_1e-9_per_cm_per_sr": null, "lines": [{"frequency_cm-1": 55, "symmetry": "Eg", "kinetic_energy_and_motion": "Au 93%"}, {"frequency_cm-1": 59, "symmetry": "Ag", "kinetic_energy_and_motion": "Au 86%"}, {"frequency_cm-1": 66, "symmetry": "Eg", "kinetic_energy_and_motion": "Au 94%"}, {"frequency_cm-1": 66, "symmetry": "Ag", "kinetic_energy_and_motion": "Au 76%, Y 23%"}, {"frequency_cm-1": 71, "symmetry": "Ag", "kinetic_energy_and_motion": "Au 91%"}, {"frequency_cm-1": 76, "symmetry": "Eg", "kinetic_energy_and_motion": "Au 85%"}, {"frequency_cm-1": 87, "symmetry": "Ag", "kinetic_energy_and_motion": "Au 94%"}, {"frequency_cm-1": 97, "symmetry": "Eg", "kinetic_energy_and_motion": "Au 85%"}, {"frequency_cm-1": 117, "symmetry": "Eg", "kinetic_energy_and_motion": "Y 88%"}, {"frequency_cm-1": 132, "symmetry": "Ag", "kinetic_energy_and_motion": "Y 86%"}, {"frequency_cm-1": 136, "symmetry": "Eg", "kinetic_energy_and_motion": "Mn 56%, Y 28%, Au 17%"}, {"frequency_cm-1": 147, "symmetry": "Ag", "kinetic_energy_and_motion": "Y 80%, Au 18%"}, {"frequency_cm-1": 152, "symmetry": "Eg", "kinetic_energy_and_motion": "Y 80%"}, {"frequency_cm-1": 160, "symmetry": "Ag", "kinetic_energy_and_motion": "Y 85%"}, {"frequency_cm-1": 166, "symmetry": "Eg", "kinetic_energy_and_motion": "Y 74%, Mn 21%"}, {"frequency_cm-1": 193, "symmetry": "Ag", "kinetic_energy_and_motion": "Mn 86%"}], "optical_modes_by_where_symmetry_allows_them": {"Raman": "8Ag + 8Eg", "infrared": "9Au + 9Eu"}}, "ground_state": {"method": "r²SCAN", "program": "dft", "energy_above_hull_meV_per_atom": 16, "magnetic_order": "antiferromagnetic", "kind_of_order_is_decided_in_this_method": false}, "notes_on_the_results": {"notes": ["In r²SCAN the crystal has no gap, so any laser would be in resonance.", "A separate calculation of its harmonic spectrum, by frozen waves, found no imaginary mode at its own wavevectors.", "The remaining notes are on the crystal's structure and ground state.", "The magnetic order is undecided, since the lowest states are too close to rank with confidence."]}, "run_times": {"this_property": ["r²SCAN finite-difference Γ-point phonons with their ground state (36 atoms, 196 k-points, spin-polarised): 3.9 h on 32 vCPUs (AMD EPYC)."]}}